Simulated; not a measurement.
{"formula": "MgO", "space_group": "Fm-3m", "property": "the electronic and static permittivities, Born charges and optical vibrations at Γ", "method": {"name": "the dielectric response, starting from the crystal as relaxed in RPBE", "program": "our DFT code", "run_in": "RPBE", "as_run": ["Our DFT code calculated the response to a field and the vibrations at Γ by perturbation theory in RPBE, for the relaxed crystal."], "by_quantity": ["birefringence: RPBE, of the electrons alone, at long wavelengths; in size", "refractive index: RPBE, of the electrons alone, at long wavelengths"], "in_general": "Perturbation theory gives the electronic permittivity and, except in most magnets, the Born charges. Where it can't take the ground state's functional, another stands in. Harmonic vibrations give the ions' part. Against measurements, r²SCAN's electronic permittivity was typically 5% off (HSE06's 2%), at worst 31% high or 66% low, and the top frequency 3%. Across 120 crystals, r²SCAN's static permittivity was typically 4% off below 20, and 21% above. Our DFT code gives the electrons' response and force constants. A repeat uses VASP. Our own scripts take slopes where runs give only forces or Berry phases, impose symmetry and sum rules, find the modes, and apply Gonze and Lee's formulas."}, "notes": ["Our DFT code calculated the response to a field and the vibrations at Γ by perturbation theory in RPBE, for the relaxed crystal."], "values": {"electronic_permittivity": 3.26, "static_permittivity": 12.0, "refractive_index": 1.805, "birefringence": 0, "lowest_optical_vibration_at_Γ_in_cm⁻¹": 346, "highest_vibration_at_Γ_without_the_longitudinal_shift_in_cm⁻¹": 346, "highest_vibration_at_Γ_with_the_longitudinal_shift_in_cm⁻¹": 662}, "structure": {"cell": {"a": 4.299}, "sites": [["Mg", "4a", 0, 0, 0], ["O", "4b", 0.5, 0.5, 0.5]], "relaxed_in": "RPBE", "starting_structure": "a measured one from the Crystallography Open Database"}, "notes_on_the_results": {"notes": ["Electronic permittivity ε∞, with the ions held: 3.26. Well below the gap and above the vibrations, the mean gives a refractive index of 1.805.", "Born charges in e, as means over directions: Mg +2.01, O −2.01.", "Static permittivity, with the ions free and the cell held: 12.0. The ions' part comes from the vibration at 346 cm⁻¹, whose kinetic energy is 60% O and 40% Mg.", "Optical vibrations at Γ, without the longitudinal shift, in cm⁻¹: 346* (×3). Those marked * are infrared-active. With the field that a long polar wave brings, the highest frequency in any direction is 662 cm⁻¹."]}, "run_times": {"this_calculation": ["Our DFT code, RPBE DFPT Γ-point phonons, permittivity and Born charges with their ground state (2 atoms, 432 k-points, 576-point k-mesh for the field's response in a reduced basis): 6 s on 4 vCPUs (Intel Xeon)."]}}